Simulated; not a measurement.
{"formula": "Sc3VNi12", "space_group": "P4/mmm", "property": "Bader charges", "method": {"name": "r²SCAN, with Bader's analysis of the density", "program": "our DFT code", "known_error": "In our tests on over 100 crystals, our DFT code's and VASP's mean charges of an element differed by 0.01 e in the median, and by about 0.3 e at most, in perchlorates, where our DFT code's match a calculation with all the electrons."}, "notes": ["Sites are numbered by element in the order of the structure's list, and are given only where an element's atoms differ by 0.05 e or more.", "A Bader charge is not an oxidation state: in a salt it's usually smaller, and in an alloy it also counts how the atoms share the space.", "Our own script averages the atoms' charges, and gives any maximum of the density on a bond between two like atoms of a non-metal or metalloid to those atoms.", "Electrons between the atoms, as in an electride, count as an atom's unless the density has a maximum there."], "caution": "The crystal's structure or ground state is in some doubt; see the notes after the results.", "structure": {"cell": {"a": 3.631, "c": 14.523}, "sites": [["Sc", "1a", 0, 0, 0], ["Sc", "2g", 0, 0, 0.2535], ["V", "1b", 0, 0, 0.5], ["Ni", "1c", 0.5, 0.5, 0], ["Ni", "1d", 0.5, 0.5, 0.5], ["Ni", "2h", 0.5, 0.5, 0.2576], ["Ni", "4i", 0, 0.5, 0.1275], ["Ni", "4i", 0, 0.5, 0.3868]], "relaxed_in": "r²SCAN", "starting_structure": "a calculated one from the Alexandria database"}, "values": {"mean_charges_e": {"Sc": 1.5, "V": 1.15, "Ni": -0.47}, "charges_of_unlike_sites_e": {"Ni1": -0.5, "Ni2": -0.33, "Ni3": -0.53, "Ni4": -0.5, "Ni5": -0.44}, "mean_basin_volumes_Å3": {"Sc": 9.2, "V": 9.2, "Ni": 12.9}}, "ground_state": {"method": "r²SCAN", "program": "our DFT code", "energy_above_hull_meV_per_atom": 20, "magnetic_order": "ferromagnetic", "kind_of_order_is_decided_in_this_method": false}, "notes_on_the_results": {"notes": ["The remaining notes are on the crystal's structure and ground state.", "The magnetic order is undecided, since the lowest states are too close to rank with confidence. DFT often gives a metal weak moments that the real one lacks, so this one's may not be real."]}, "run_times": {"this_property": ["Our DFT code, r²SCAN single point with Bader charges (16 atoms, 1,296 k-points, spin-polarised): 2.4 min on 16 vCPUs (AMD EPYC)."]}}